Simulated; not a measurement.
{"formula": "Ag2WO4", "space_group": "Pnnm", "property": "relaxed structure and ground state", "method": {"name": "optB88-vdW", "program": "VASP 6.6.1", "in_general": "The crystal is relaxed with density functional theory in VASP, a plane-wave PAW code, using optB88-vdW, a nonlocal van der Waals functional, with spin. DFT starts from a learned potential's guess (PET-MAD or PET-OMat) where that lies near the starting structure, and from the starting structure too where the guess goes far. A few collinear magnetic orders are tried wherever a moment survives, and the relaxation keeps the starting symmetry unless such an order lowers it. All this is at 0 K, for perfectly ordered crystals, without zero-point energy, spin–orbit coupling or a Hubbard U. VASP gives the energies, forces and stresses, and our own optimiser moves the atoms and the cell, with the stress corrected for the finite cutoff."}, "structure": {"cell": {"a": 6.247, "b": 10.139, "c": 12.111}, "sites": [["Ag", "2a", 0, 0, 0], ["Ag", "2c", 0, 0.5, 0], ["Ag", "4e", 0, 0, 0.2754], ["Ag", "8h", 0.0166, 0.2465, 0.1437], ["W", "4f", 0, 0.5, 0.3556], ["W", "4g", 0.4815, 0.7234, 0], ["O", "4g", 0.3049, 0.396, 0], ["O", "4g", 0.3386, 0.9174, 0], ["O", "8h", 0.1599, 0.6573, 0.3886], ["O", "8h", 0.1871, 0.4251, 0.2618], ["O", "8h", 0.1896, 0.1749, 0.3857]], "relaxed_in": "optB88-vdW", "starting_structure": "a calculated one from the Materials Project", "before_relaxation": {"space_group": "Pnn2", "cell": {"a": 5.95, "b": 11.164, "c": 12.305}, "sites": [["Ag", "2a", 0, 0, 0], ["Ag", "2a", 0, 0, 0.3267], ["Ag", "2a", 0, 0, 0.6621], ["Ag", "2b", 0, 0.5, 0.3111], ["Ag", "4c", 0.0132, 0.2458, 0.1433], ["Ag", "4c", 0.0204, 0.2378, 0.4981], ["W", "2b", 0, 0.5, 0.6748], ["W", "2b", 0, 0.5, 0.964], ["W", "4c", 0.0359, 0.2494, 0.8216], ["O", "4c", 0.1276, 0.8109, 0.9366], ["O", "4c", 0.1354, 0.8114, 0.7086], ["O", "4c", 0.1497, 0.5872, 0.8205], ["O", "4c", 0.1858, 0.5795, 0.5821], ["O", "4c", 0.1921, 0.5751, 0.0567], ["O", "4c", 0.1985, 0.3666, 0.709], ["O", "4c", 0.2005, 0.3657, 0.9319], ["O", "4c", 0.2111, 0.6539, 0.3179]]}}, "values": {"volume_Å3_per_atom": 13.7, "density_g_per_cm3": 8.03, "formation_energy_eV_per_atom": -1.445, "band_gap_eV": 1.35, "least_direct_gap_eV": 1.37, "magnetic_order": "none"}, "notes_on_the_results": {"notes": ["Relaxed Ag₂WO₄: space group Pnnm, 56 atoms in the primitive cell, 13.70 Å³ per atom, 8.03 g/cm³", "The crystal began in space group Pnn2 with 56 atoms in the primitive cell, and ended within 0.03 Å of this higher symmetry.", "Neighbours: Ag1 has 6 O (2 at 2.28 and 4 at 2.98 Å, the nearest two 180° apart) and 4 Ag at 3.05 Å [4 more O at 3.57 Å]. Ag2 has 6 O (2 at 2.18 and 4 at 2.97 Å, the nearest two 180° apart) and 4 Ag at 3.11 Å [4 more O at 3.46 Å]. Ag3 has 4 O (2 at 2.14 and 2 at 2.52 Å, the nearest two 156° apart) and 2 Ag at 2.97 Å [AgO₄, with angles of 86, 107, 116 and 156°]. Ag4 has 5 O (2 at 2.22 to 2.25, 1 at 2.54 and 2 at 2.93 Å, the nearest two 161° apart) and 3 Ag (1 at 2.97, 1 at 3.05 and 1 at 3.11 Å) [2 more O at 3.21 to 3.27 Å]. W1 has 6 O (2 at 1.80, 2 at 1.92 and 2 at 2.19 Å) [WO₆ octahedron, uneven bonds, angles 74 to 102°]. W2 has 6 O (3 at 1.80 to 1.82 and 3 at 2.13 to 2.16 Å) [WO₆ octahedron, uneven bonds, angles 72 to 105°]. O1 has 1 W at 1.80 Å and 3 Ag (1 at 2.18 and 2 at 2.93 Å). O2 has 3 W (1 at 2.16 and 2 at 2.19 Å) and 1 Ag at 2.28 Å. O3 has 2 W at 1.92 and 2.13 Å and 2 Ag at 2.25 and 2.98 Å. O4 and O5 have 1 W at 1.80 to 1.82 Å and 3 Ag (1 at 2.14 to 2.22, 1 at 2.52 to 2.54 and 1 at 2.93 to 2.97 Å). The shortest W–W distance is 3.31 Å and Ag–W 3.50 Å.", "DFT ends in this structure both from the starting structure and from a learned potential's guess.", "Formation energy: −1.445 eV per atom, from fcc Ag (space group Fm-3m), bcc W (space group Im-3m) and O₂ molecules.", "Magnetism: no moments survive from a start with parallel spins.", "Band gap (optB88-vdW): 1.35 eV, indirect, from a point near k = (0, 0.11, 0) to the zone-boundary point k = (0, 0.5, 0). At their nearest, the two edges' k-points lie 0.24 Å⁻¹ apart. The least direct gap is 1.37 eV, at a point near k = (0, 0.33, 0). Here k is in the reciprocal axes of the conventional cell."]}, "run_times": {"this_calculation": ["The learned potential PET-MAD, first guess at the structure, which DFT may not use (56 atoms): 23 s on 4 vCPUs (Intel Xeon).", "VASP, optB88-vdW single point, 2 runs (56 atoms, 12 k-points, spin-polarised, light settings): 16 to 22 min each on 32 vCPUs.", "The learned potential PET-OMat, finite-difference Hessian to precondition DFT's relaxation, 4 runs (56 atoms): 15 to 21 s each on 4 vCPUs, summing to 68 s.", "VASP, optB88-vdW relaxation, 4 runs (56 atoms): from 14 min (4 k-points, 3 steps) to 89 min (4 k-points, 18 steps) on 32 vCPUs, summing to 3.3 h.", "VASP, optB88-vdW single point with band energies (56 atoms, 12 k-points, bands at 56 k-points): 47 min on 32 vCPUs (AMD EPYC).", "Together these used 151 vCPU-hours."]}}